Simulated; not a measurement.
{"formula": "PdIn", "space_group": "Pm-3m", "property": "relaxed structure and ground state", "method": {"name": "vdW-DF2", "program": "VASP 6.6.1", "in_general": "The crystal is relaxed with density functional theory in VASP, a plane-wave PAW code, using vdW-DF2, a nonlocal van der Waals functional, with spin. DFT starts from a learned potential's guess (PET-MAD or PET-OMat) where that lies near the starting structure, and from the starting structure too where the guess goes far. A few collinear magnetic orders are tried wherever a moment survives, and the relaxation keeps the starting symmetry unless such an order lowers it. All this is at 0 K, for perfectly ordered crystals, without zero-point energy, spin–orbit coupling or a Hubbard U. VASP gives the energies, forces and stresses, and our own optimiser moves the atoms and the cell, with the stress corrected for the finite cutoff."}, "structure": {"cell": {"a": 3.439}, "sites": [["Pd", "1a", 0, 0, 0], ["In", "1b", 0.5, 0.5, 0.5]], "relaxed_in": "vdW-DF2", "starting_structure": "a calculated one from the Materials Project", "before_relaxation": {"space_group": "Pm-3m", "cell": {"a": 3.272}, "sites": [["Pd", "1a", 0, 0, 0], ["In", "1b", 0.5, 0.5, 0.5]]}}, "values": {"volume_Å3_per_atom": 20.34, "density_g_per_cm3": 9.03, "formation_energy_eV_per_atom": -0.331, "band_gap_eV": 0.0, "magnetic_order": "none"}, "notes_on_the_results": {"notes": ["Relaxed PdIn: space group Pm-3m, 2 atoms in the primitive cell, 20.34 Å³ per atom, 9.03 g/cm³", "Neighbours: Pd has 8 In at 2.98 Å and 6 Pd at 3.44 Å. In has 8 Pd at 2.98 Å and 6 In at 3.44 Å.", "Formation energy: −0.331 eV per atom, from fcc Pd (space group Fm-3m, ferromagnetic in vdW-DF2, unlike the real metal) and tetragonal In (space group I4/mmm).", "Magnetism: no moments. No lower state came from starting with parallel spins.", "Band gap (vdW-DF2): none, so it is a metal. The density of states at the Fermi level, averaged over about 0.1 eV, is 0.34 per eV per atom."]}, "run_times": {"this_calculation": ["VASP, vdW-DF2 single point, 3 runs (2 atoms, light settings): from 20 s (128 k-points, spin-polarised) to 23 s (11×11×11 k-mesh, spin-polarised) on 16 vCPUs, summing to 63 s.", "The learned potential PET-OMat, finite-difference Hessian to precondition DFT's relaxation, 2 runs (2 atoms): 10 s each on 4 vCPUs (Intel Xeon).", "VASP, vdW-DF2 relaxation, 2 runs (2 atoms): 54 s (1,372 k-points, 4 steps) and 81 s (2,916 k-points, 3 steps) on 16 vCPUs (AMD EPYC).", "VASP, vdW-DF2 single point with band energies (2 atoms, 1,024 k-points, bands at 118 k-points): 34 s on 16 vCPUs (AMD EPYC).", "Together these used 63 vCPU-minutes."]}}